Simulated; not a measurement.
{"formula": "Ba2InAsS5", "space_group": "Cmc2_1", "property": "Seebeck coefficient against doping and temperature", "of": {"carriers": "electrons"}, "method": {"name": "Boltzmann equation at a constant relaxation time, on r²SCAN's bands with spin–orbit coupling and without rVV10", "program": "The DFT code and BoltzTraP2 26.3.1", "known_error": "In our only tests with gaps over 1 eV in r²SCAN, on three oxides and TiCoSb, whose gaps reach 2.2 eV, it fell short of all 14 measured coefficients, typically by a third. Our checks add no k-points between the lines that a note describes, so a value can occasionally be off by several times what they show, above all where many bands cross near an edge, as in a supercell."}, "notes": ["Each mass is that of one parabolic band with as many electrons and the same conductivity or Seebeck coefficient.", "While one sign of carrier conducts, the coefficient depends on how the relaxation time changes with energy, and not on its length. The second set of values has scattering in proportion to the density of states, which in doped crystals missed measurements by more, nearly always falling short, and sometimes had the wrong sign.", "The highest power factor is sought among the dopings of 10¹⁷ to 10²¹ per cm³ that give the coefficient the carriers' own sign, and leave the Fermi level within 0.5 eV of the gap.", "Doping only moves the Fermi level in the static crystal's bands, which is crude at 10²¹ per cm³. Phonon drag and polarons are left out, and whether the crystal can be so doped or so heated isn't calculated.", "The remaining notes are on the crystal's structure and ground state.", "The gap in r²SCAN+rVV10 is typically 20 to 30% too narrow, by our tests."], "caution": "Some of these results are doubtful; see the notes after them.", "values": {"net_doping_per_cm3": [1e+18, 1e+19, 1e+20, 1e+21], "seebeck_coefficient_microvolt_per_K": {"300 K": [-573, -376, -186, -33], "600 K": [-645, -447, -250, -60], "900 K": [-676, -478, -280, -80]}, "seebeck_coefficient_with_scattering_by_density_of_states_microvolt_per_K": {"300 K": [-529, -332, -153, -47], "600 K": [-628, -430, -239, -82], "900 K": [-678, -481, -286, -103]}, "seebeck_coefficient_by_axis_microvolt_per_K": {"a": {"300 K": [-576, -379, -189, -36], "600 K": [-648, -450, -253, -63], "900 K": [-680, -482, -284, -83]}, "b": {"300 K": [-541, -343, -157, 22], "600 K": [-606, -407, -210, 14], "900 K": [-628, -429, -229, 1]}, "c": {"300 K": [-558, -360, -167, null], "600 K": [-607, -408, -208, null], "900 K": [-623, -429, -229, null]}}, "conductivity_over_relaxation_time_1e18_per_ohm_m_s": {"300 K": [0.033, 0.33, 3.3, 27], "600 K": [0.031, 0.31, 3.1, 26], "900 K": [0.029, 0.29, 2.9, 25]}, "conductivity_over_relaxation_time_by_axis_1e18_per_ohm_m_s": {"a": {"300 K": [0.089, 0.89, 8.8, 78], "600 K": [0.085, 0.85, 8.4, 76], "900 K": [0.081, 0.81, 8.0, 73]}, "b": {"300 K": [0.0053, 0.052, 0.46, 1.9], "600 K": [0.0037, 0.037, 0.34, 1.5], "900 K": [0.0028, 0.028, 0.27, 1.3]}, "c": {"300 K": [0.0057, 0.057, 0.54, null], "600 K": [0.0043, 0.043, 0.41, null], "900 K": [0.0033, 0.033, 0.31, null]}}, "undoped_seebeck_coefficient_microvolt_per_K": {"900 K": -174}, "undoped_seebeck_coefficient_with_scattering_by_density_of_states_microvolt_per_K": {"900 K": -391}, "undoped_seebeck_coefficient_by_axis_microvolt_per_K": {"a": {"900 K": -383}, "b": {"900 K": -742}, "c": {"900 K": 800}}, "undoped_conductivity_over_relaxation_time_1e18_per_ohm_m_s": {"900 K": 0.00095}, "undoped_conductivity_over_relaxation_time_by_axis_1e18_per_ohm_m_s": {"a": {"900 K": 0.0023}, "b": {"900 K": 6.1e-05}, "c": {"900 K": 0.00052}}, "undoped_carriers_of_each_sign_per_cm3": {"900 K": 1.9e+16}, "fermi_level_above_the_conduction_band_bottom_eV": {"300 K": [-0.11, -0.05, 0.02, 0.2], "600 K": [-0.27, -0.15, -0.02, 0.2], "900 K": [-0.45, -0.27, -0.08, 0.2]}, "conductivity_mass_in_electron_masses": {"300 K": [0.85, 0.85, 0.86, 1.0], "600 K": [0.91, 0.91, 0.92, 1.1], "900 K": [0.97, 0.97, 0.98, 1.1]}, "seebeck_mass_in_electron_masses": {"300 K": [1.9, 1.9, 1.8, 1.1], "600 K": [1.6, 1.6, 1.6, 1.0], "900 K": [1.4, 1.4, 1.3, 0.93]}, "highest_power_factor_over_relaxation_time_1e10_W_per_m_K2_s": {"300 K": 12, "600 K": 22, "900 K": 29}, "doping_at_that_power_factor_per_cm3": {"300 K": 2e+20, "600 K": 3e+20, "900 K": 3e+20}, "seebeck_coefficient_at_that_power_factor_microvolt_per_K": {"300 K": -149, "600 K": -172, "900 K": -180}, "gap_of_these_bands_eV": 1.54}, "structure": {"cell": {"a": 4.073, "b": 18.028, "c": 12.615}, "sites": [["Ba", "4a", 0, 0.114, 0], ["Ba", "4a", 0, 0.1327, 0.3904], ["As", "4a", 0, 0.2243, 0.6716], ["In", "4a", 0, 0.4357, 0.2366], ["S", "4a", 0, 0.0431, 0.6294], ["S", "4a", 0, 0.2836, 0.0458], ["S", "4a", 0, 0.3082, 0.3194], ["S", "4a", 0, 0.3475, 0.6921], ["S", "4a", 0, 0.4974, 0.905]], "relaxed_in": "r²SCAN+rVV10", "starting_structure": "a guess, made by putting other elements into a known structure and scaling its cell"}, "ground_state": {"method": "r²SCAN+rVV10", "program": "dft", "energy_above_hull_meV_per_atom": 50, "magnetic_order": "none"}, "notes_on_the_results": {"notes": ["The bands have a gap of 1.54 eV, against a gap of 1.55 eV without spin–orbit coupling.", "The sums count the calculated bands' states within 1.2 eV of the band edges, with BoltzTraP2's limit on the Fermi function's argument (fd._FD_XMAX) set to 60. For the second set, our script finds the mean squared velocity at each energy in bins of 0.005 meV, on up to eight randomly shifted k-meshes.", "BoltzTraP2 interpolated the bands from 963 k-points that symmetry leaves distinct, and misses further points near the edges by about 1 meV. The crystal's lattice planes lie up to 12.6 Å apart, so each k-point near a band edge was put on a line of 16 across the zone, at right angles to those planes. As a check, the sums were repeated with lines of half as many, and with a Fourier series that is smoother from one line to the next, each time with other random shifts. That changes the given tables of Seebeck coefficients and conductivities by 5% or less, with a coefficient's size taken as at least 86 μV/K and at most 500. Any that it changes by over 5%, or doesn't give, is null, as is an axis's coefficient wherever its conductivity is. So is any mass or power factor that rests on one, or itself changes by over 10%, or whose best doping isn't settled.", "The undoped values hang on the gap, and the coefficient above all on the assumption that electrons and holes have the same relaxation time. At 900 K they hold only for a perfect crystal, since a real one's defects can outnumber so few carriers. At 300 and 600 K so few carriers cross the gap that they aren't given.", "The values without an axis are for grains of all orientations side by side. It can conduct under 5% as well along b and along c as it does at best, so the coefficient there is of little use."]}, "run_times": {"this_property": ["r²SCAN single point, 2 runs (18 atoms): 19 s (20 k-points) and 60 s (80 k-points) on 4 vCPUs (AMD EPYC).", "r²SCAN single point with band energies, 3 runs (18 atoms, 20 k-points): from 11 s (bands at 27 k-points) to 22 s (bands at 35 k-points) on 16 vCPUs (AMD EPYC), summing to 52 s.", "r²SCAN single point with band energies (18 atoms, 20 k-points, bands at 10 k-points): 36 s on 4 vCPUs (AMD EPYC).", "r²SCAN+SOC single point with band energies, 3 runs (18 atoms, 20 k-points): from 52 s (bands at 26 k-points) to 1.7 min (bands at 173 k-points) on 16 vCPUs, summing to 4.1 min.", "r²SCAN+SOC single point with band energies, 3 runs (18 atoms, 20 k-points): from 5.3 min (bands at 224 k-points) to 9.6 min (bands at 223 k-points) on 16 vCPUs (Intel Xeon), summing to 21 min.", "BoltzTraP2, band interpolation and Boltzmann transport, 3 runs (18 atoms, 30 bands): from 17 s (499 irreducible k-points) to 30 s (963 irreducible k-points) on 4 vCPUs (AMD EPYC), summing to 72 s.", "Together these used 7.0 vCPU-hours."]}}